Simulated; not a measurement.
{"formula": "ZnGaAsS", "space_group": "R3m", "property": "point defect", "of": {"defect": "Zn vacancy"}, "method": {"name": "r²SCAN supercell at one k-point, searched from several starting structures in PBEsol, corrected for its size, and set against HSE06's band edges", "program": "VASP 6.6.1, with our DFT code for the band edges and the permittivity, and pydefect 0.10.1 for the correction", "known_error": "This sort of defect wasn't checked systematically, but donors' levels deeper than 0.1 eV were 0.4 eV from measured ones on average, and anion vacancies' 0.6 eV, and localised holes were up to 0.8 eV too deep; formation energies were 0.5 eV off for Schottky and Frenkel pairs, nearly all in halides, and a like calculation of neutral oxygen vacancies was 0.8 eV off."}, "notes": ["Charges from +2 to −2 were calculated, in a supercell of 48 atoms whose images lie 10.4 Å apart. There, at one mean-value k-point, away from Γ, VASP relaxed 19 defect structures with PBEsol, and then, with r²SCAN, the best at each charge that the defect held. A relaxation stops, often at its first step in the second functional, once it is predicted to gain under 4 meV more in the first or 8 meV in the second, and that gain is counted. One that runs out of steps may have up to 50 meV left. The size correction (after Kumagai and Oba) uses a static permittivity of 10.7 to 11.1 by axis.", "At a charge of 0 or above, the vacancy's holes can bond the anions around it in many ways. So further starting structures brought those anions together, or moved one towards the empty site. The most promising new structures, if any, were also relaxed in r²SCAN, and count where it finds them clearly lower. A still lower one isn't ruled out.", "The remaining notes are on the crystal's structure and ground state.", "The gap in r²SCAN is typically 20 to 30% too narrow, by our tests."], "caution": "Some of these results are doubtful; see the notes after them.", "values": {"host_band_gap_eV": 1.92, "stable_charges": [0, -1, -2], "further_charges_may_be_stable": true, "transition_levels": [{"charges": "0/-1", "above_valence_band_eV": null, "below_conduction_band_eV": null}, {"charges": "-1/-2", "above_valence_band_eV": 0.68, "below_conduction_band_eV": 1.24, "kind": "hole localised at the defect"}], "formation_energy_with_fermi_level_at_valence_band_top_eV": {"0": null, "-1": 1.79, "-2": 2.47}, "formation_energy_with_fermi_level_in_mid_gap_eV": 0.55, "growth_for_these_energies": {"favours_the_defect": "most", "chemical_potentials_from_elements_at_0_K_eV": {"Zn": -1.14}, "in_equilibrium_with": ["the phases into which the crystal would decompose, in its place", "elemental As", "solid GaAs from the Materials Project", "solid ZnS from the Materials Project", "solid ZnGa₂S₄ from the Materials Project"]}, "opposite_growth": {"chemical_potentials_from_elements_at_0_K_eV": {"Zn": 0.0}, "in_equilibrium_with": ["the phases into which the crystal would decompose, in its place", "elemental Zn"], "adds_to_formation_energy_eV": 1.14}, "unpaired_electrons": {"-1": 1, "-2": 0}, "capture_of_a_carrier": {"charge_before": -1, "captures": "electron", "zero_phonon_line_eV": 1.24, "relaxation_energy_eV": 0.61, "mean_phonon_energy_meV": 21, "huang_rhys_factor": 28.8, "classical_barrier_to_nonradiative_capture_eV": 0.16, "emission_peak_if_radiative_eV": 0.63, "emission_width_at_300_K_eV": 0.43}}, "structure": {"cell": {"a": 3.922, "c": 19.163}, "sites": [["Zn", "3a", 0, 0, 0], ["Ga", "3a", 0, 0, 0.4974], ["As", "3a", 0, 0, 0.8732], ["S", "3a", 0, 0, 0.3748]], "relaxed_in": "r²SCAN", "starting_structure": "a calculated one, made by putting other elements into a structure from the Materials Project or the Crystallography Open Database and relaxing it with the learned potential PET-OMat"}, "ground_state": {"method": "r²SCAN", "program": "our DFT code", "energy_above_hull_meV_per_atom": 40, "magnetic_order": "none"}, "notes_on_the_results": {"notes": ["Aligned by the mean electrostatic potential, HSE06's valence-band top lies 0.21 eV below r²SCAN's, and its conduction-band bottom 0.23 eV above r²SCAN's, whose gap is 1.48 eV with the supercell's settings. Unless it is said below, a deep level stays put while those edges move, so its depth changes by that edge's shift.", "The level (0/−1) isn't given: a further hole may well be held like the one before it, but this method can't show how deeply. At the level (−1/−2) the hole is localised on a single As (one with 3 Ga neighbours). Its energy is taken from the orbital that it empties, in the distorted cell with that orbital filled, since r²SCAN would spread it out, and moves with the valence-band top from r²SCAN to HSE06. It isn't known whether the defect can turn positive.", "At a charge of −2, its 3 nearest S (at first 2.40 Å away) move about 0.05 Å outwards, and its nearest As (at first 2.43 Å away) moves about 0.2 Å inwards. At a charge of −1 the defect has the localised hole. 57% of its orbital is on one As. The As's 3 bonds to Ga, of 2.39 Å, lengthen by 0.02 Å. The As moves 0.36 Å relative to those neighbours.", "These energies put the crystal 40 meV per atom above its competing phases of other formulas, so it is taken as level with them, which narrows the chemical potentials' range or fixes them.", "At a charge of −1 the defect can capture an electron from the conduction-band bottom, which frees 1.24 eV. The atoms then move, by 4.1 amu^½ Å in mass-weighted distance, and give 0.61 eV to phonons, so the emission peaks at 0.63 eV. Of that relaxation, 0.12 eV is the correction for the cell's size, mostly for the ions' polarisation beyond it. The motion and its forces are only those within the cell. By the forces that set off that motion, the phonons' mean energy is 21 meV, and so the Huang–Rhys factor is 29. That makes the band 0.27 eV wide at half its height in the cold, and 0.43 eV at 300 K. The two states' parabolas cross 0.16 eV up, which is the classical barrier to capture without light. Any error in HSE06's gap passes into these energies. Stiff modes rule the phonons' mean energy, so the Huang–Rhys factor is a lower bound. In our tests in GaN, this method's emission peaks were 0.15 to 0.9 eV too low.", "These numbers aren't settled, and are only for information. With the Fermi level at the valence-band top, the formation energy came out at 1.75 eV or less at a charge of 0. A bound isn't a run's energy, but that of the next charge with a weakly bound carrier added.", "With the Fermi level at the valence-band top, the formation energy is 3.69 eV at a charge of +2. By these runs that charge is never stable, and in a larger cell the defect may not keep it.", "With the Fermi level less than 0.68 eV below the conduction-band bottom its energy is below zero, so it would form until it had pushed the Fermi level back."]}, "run_times": {"this_property": ["Our DFT code, r²SCAN single point (4 atoms, 108 k-points): 7 s on 4 vCPUs (Intel Xeon).", "Our DFT code, HSE06 single point with band energies (4 atoms, 196 k-points, bands at 1 k-point): 32 s on 16 vCPUs (AMD EPYC).", "Our DFT code, r²SCAN single point with band energies (4 atoms, 256 k-points, bands at 4 k-points): 6 s on 4 vCPUs (AMD EPYC).", "Our DFT code, r²SCAN DFPT Γ-point phonons, permittivity and Born charges with their ground state (4 atoms, 256 k-points, 864-point k-mesh for the density and further k-points of its own for the field's response): 91 s on 4 vCPUs (AMD EPYC).", "pydefect, finite-size charge corrections, 19 runs: 2 to 4 s each on 4 vCPUs (AMD EPYC), summing to 50 s.", "Its runs, timed or not, include those on the perfect crystal, and any on an element, but not those behind its hull of competing phases."]}}